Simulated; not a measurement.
{"formula": "Li4Ta3NbO12", "space_group": "R3", "property": "vacancy", "of": {"defect": "Li vacancy", "site": ["Li", "3a", 0, 0, 0.2489], "charge": 0}, "method": {"name": "r²SCAN supercell, relaxed in a fixed cell", "program": "dft", "known_error": "In 25 pure metals the vacancy's energy was 0.3 eV from the measured one on average and up to 1.1 eV off, and five vacancies other than O's in compounds with a gap were 0.2 to 1.1 eV too low; no alloy or metallic compound was checked, and of magnetic compounds only two oxides, whose O vacancies were 0.3 and 0.9 eV too high."}, "notes": ["It is in a supercell of 80 atoms that repeats every 10.3 Å.", "In the compound the chemical potential of Li is at most its element's, and wherever it is lower, the vacancy costs less by as much.", "This functional tends to spread holes that may really be localised, with a distortion and a deep level, and no starting structure was made to localise one.", "Only the neutral defect was calculated, though in a crystal with a gap a charged one may cost less.", "An element's sites are numbered in the order in which the structure lists them.", "The values leave out spin–orbit coupling.", "The remaining notes are on the crystal's structure and ground state.", "In a wide-gap oxide of Ti, V, Nb, Ta, Mo or W, the gap in r²SCAN is typically 0 to 15% below the measured edge of absorption, by our tests."], "caution": "Some of these results are doubtful; see the notes after them.", "values": {"formation_energy_with_its_atom_put_in_its_element_eV": 5.52, "the_same_with_no_atom_moved_eV": 5.9, "element_as": "bcc Li (space group Im-3m)", "change_of_net_moment_muB": null}, "structure": {"cell": {"a": 5.136, "c": 27.638}, "sites": [["Li", "3a", 0, 0, 0], ["Li", "3a", 0, 0, 0.2489], ["Li", "3a", 0, 0, 0.4987], ["Li", "3a", 0, 0, 0.7482], ["Ta", "3a", 0, 0, 0.1405], ["Ta", "3a", 0, 0, 0.3905], ["Ta", "3a", 0, 0, 0.8904], ["Nb", "3a", 0, 0, 0.6402], ["O", "9b", 0.0459, 0.7025, 0.3567], ["O", "9b", 0.0469, 0.3439, 0.1067], ["O", "9b", 0.0469, 0.3436, 0.6066], ["O", "9b", 0.0471, 0.703, 0.8567]], "relaxed_in": "r²SCAN", "starting_structure": "an ordered model of a disordered alloy, made by putting other elements into a structure from the Materials Project or the Crystallography Open Database and relaxing it with the learned potential PET-OMat"}, "ground_state": {"method": "r²SCAN", "program": "dft", "energy_above_hull_meV_per_atom": 1, "magnetic_order": "none"}, "notes_on_the_results": {"notes": ["Of the sites that DFT relaxed, the cheapest is Li2.", "Relaxing moves the nearest atoms: 6 O by 0.09 Å outwards on average.", "It has no moment in this cell, where both spins share an odd number of electrons equally, though a lone vacancy would have at least one unpaired. The crystal's gap in r²SCAN is 4.15 eV, and the vacancy leaves 1.0 holes in the valence band or near it. Electrons or holes crowd the band of so small a cell, and an estimate of that, 0.05 eV, has been taken off the energy.", "A learned potential (PET-OMat) gave DFT its first guesses, and found no other low minimum by pushing the atoms around this vacancy. Also relaxed: Li1, 0.04 eV higher (its largest move is O's 0.14 Å); Li3, 0.04 eV higher (its largest move is O's 0.10 Å); Li4, 0.08 eV higher (its largest move is O's 0.13 Å)."]}, "run_times": {"this_property": ["The learned potential PET-OMat, relaxations of a supercell with a vacancy (79 atoms, 4 defect positions): 1.9 min on 16 vCPUs (AMD EPYC).", "r²SCAN relaxation in a fixed cell, 7 runs (2×2×2 k-mesh): from 14 s (79 atoms, 5 steps) to 50 s (79 atoms, spin-polarised, 8 steps) on 16 vCPUs (AMD EPYC), summing to 3.0 min.", "r²SCAN single point, 14 runs (79 atoms): from 17 s (2×2×2 k-mesh, spin-polarised) to 49 s (25 k-points, spin-polarised) on 16 vCPUs (AMD EPYC), summing to 6.1 min.", "r²SCAN single point, 3 runs: from 14 s (20 atoms, 100 k-points) to 39 s (79 atoms, 2×2×2 k-mesh) on 4 vCPUs, summing to 79 s.", "Together these used 3.0 vCPU-hours.", "Its runs, timed or not, include those on the perfect crystal, but not any shared ones behind its element's energy."]}}